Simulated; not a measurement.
{"step": "Mo(C6H6)2* → Mo(cyclo[CCHCHCHCHCH])(C6H6)* + H*", "covered_by": "NH*, 18 in the cell, or 10.8 a nm²", "abbreviations": {"C6H6": "benzene, C6H6"}, "face": "Mo(321)", "about": "Part of a network of reactions for the thermal atomic layer deposition of Mo on itself. The slab was cut from the crystal at rev-vdW-DF2's lattice (a = 3.149 Å), and is 8.2 Å thick, with its lowest 45% of atoms held. It has narrow (110) terraces, between close-packed steps. In rev-vdW-DF2's tests of this slab with Cl, CO and an adatom, a finer k-mesh than the energies' moved an energy of adsorption by up to 0.02 eV (0.9%), a wider cell (where the site was the same) by 0.010 eV (0.5%), and more held layers by 0.007 eV (0.4%), where the percentages are of those energies' mean size.", "method": "Plane-wave PAW DFT in our DFT code. rev-vdW-DF2 made the structures and vibrations, from starts that learned potentials proposed, and r²SCAN+rVV10, optB88-vdW and RPBE are single points on those structures. optB88-vdW is close kin to rev-vdW-DF2, so their agreement shows little. RPBE has no dispersion, so it binds large fragments too weakly, to the slab and to each other. A star marks what is adsorbed. Energies are electronic, with no zero-point energy unless they say so. PET-MAD ran with D3 dispersion. The slab is Mo99, with its lowest 45 atoms held, in a cell of 1.67 nm² by 30 Å, with a dipole correction. Its k-mesh is 2×2 shifted for structures and 2×2 shifted for energies, which are extrapolated from a Gaussian smearing of 0.2 eV. Each energy had a search for lower electronic states. rev-vdW-DF2's also tested for a magnet, and the other methods have spin only where it found one. In a bond or a structure the slab's atoms are marked (s) and the layer's (l), and z is from the slab's highest atom under the layer alone. Atoms count as bonded within 1.22 times the sum of their covalent radii plus 0.1 Å, and hollows of different stacking aren't told apart. Wavenumbers are with the slab held still, so by the reduced mass the stretch of a bond to one of its atoms is too low, by up to about half where that atom is much the lighter. The layer is held still too, so the stretch of a heavy atom's bond to one of its light atoms can be several times too low. The layer's copies are spectators, and whatever the equation names is added to them. Every structure has that same count, which stay whole on the slab but are arranged anew, and its energy is taken against the layer alone, as its own search arranged it, which needn't be the lowest way. What is added can squeeze the spectators into the rest of a small cell, which can cost more than on a wide face at this coverage. Only a metal atom that is added, bare or in a complex, may bond to spectators, and not if one of its ligands is their like. Any other bond to one counts as another species, and so as another step. Whether such a layer would form, or last at a process's temperature, isn't tested here. Each reactant and product is at its lowest found, in a cell of its own with the whole layer. But Mo(C6H6)2* was sought by landing the free molecule, so a lower form may lie behind a barrier. A path may pass through such a form, and the values still count from the given one.", "the_layer_alone_in_rev-vdW-DF2": {"copies_by_their_bonds": {"N to 3 Mo": 18}}, "search": "The learned potential PET-MAD began 18 scans and 40 guesses with the bonds half made, tried tops in 112 further arrangements of the spectators, and refined the lowest. A further search put DFT's top on the clean face among the spectators. DFT tried only the lowest few paths, and a lower one may exist. Moves between sites, of the spectators too, are taken to be faster than the step.", "known_errors": ["Against 15 barriers of small molecules on Ru, Rh, Ir and NiAl, derived from measurements (three are those of functionals that match molecular beams, one of them RPBE), the mean absolute error was 0.41 eV (46% of the mean size) in rev-vdW-DF2, 0.50 (55%) in r²SCAN+rVV10, 0.35 (39%) in optB88-vdW and 0.16 (18%) in RPBE. On average rev-vdW-DF2 put the 7 from the gas 0.56 eV (77%) too low, the 5 splittings on the surface 0.29 eV (31%) too low and the 3 recombinations 0.28 eV (22%) too high. In rev-vdW-DF2, 29 differences between them of over 0.2 eV (0.87 on average) were 58% off, and 86% had the right sign. So rev-vdW-DF2 missed our pass mark (0.2 eV and 25%, with differences under 50% off and 85% right in sign). RPBE met it. Trends between faces are barely tested. No measured case had a halogen, a precursor or a large ligand, or was on Mo or a silicide.", "In all 26 whole reactions that were checked against tabulated enthalpies (of metal halides, carbonyls and RuO₄), all four methods put the way from the gaseous precursor to the film too far uphill, by a mean 1.6 to 1.9 eV a molecule (47% to 57% of the mean size). Their spread doesn't show this error, and how it's shared among the steps is unknown.", "That check is of clean faces. Among spectators only two values were checked, water's binding among O on Ru and CO's barrier to burning among O on Rh (with 0.44 of a layer, against the measured 0.5), and the mean absolute error was 0.18 eV (20% of the mean size) in rev-vdW-DF2, 0.33 (37%) in r²SCAN+rVV10, 0.18 (21%) in optB88-vdW and 0.27 (30%) in RPBE. These are too few for a pass.", "A lower arrangement may exist. A fragment that is no step's reactant has seldom had such a start.", "Of 161 random states and tops on covered faces, a search twice as long from another seed found one lower by over 0.1 eV for 29 (18%), by 1.12 eV at most, and only a higher one for 25. It found one for 1 of the 2 that had none.", "In 14 random cases with no spin in the narrower cells, VASP's r²SCAN+rVV10 gave the saddles' heights over their two ends within 0.008 eV of this program's on average (1.0% of their mean size), and 0.04 eV at worst."], "outcome": "The top is a saddle that was converged on DFT's forces, with a negative curvature along its mode. DFT relaxations from its two sides gave the structures before and after it. Those could stop at 0.05 eV/Å, so either may be a shelf and no true minimum.", "top_above_the_reactants_eV": {"covered": {"rev-vdW-DF2": 0.64, "r²SCAN+rVV10": 0.65, "optB88-vdW": 0.69, "RPBE": 1.08, "range": "0.44 eV, 58% of their mean size (0.05 eV without RPBE)"}}, "top_above_the_free_molecule_eV": {"covered": {"rev-vdW-DF2": 0.06, "r²SCAN+rVV10": -0.07, "optB88-vdW": -0.06, "RPBE": 1.43, "range": "1.50 eV, 370% of their mean size (0.13 eV without RPBE)", "signs": "differ"}, "clean": {"rev-vdW-DF2": -4.95, "r²SCAN+rVV10": -5.55, "optB88-vdW": -4.52, "RPBE": -1.94}}, "rise_of_the_top_from_the_clean_face_eV": {"rev-vdW-DF2": 5.01, "r²SCAN+rVV10": 5.48, "optB88-vdW": 4.46, "RPBE": 3.37, "range": "2.11 eV, 46% of their mean size (1.02 eV without RPBE)", "signs": "agree"}, "rates": {"about": "By transition-state theory, at kT/h over the highest in free energy of the top and the two sides, with no tunnelling, diffusion or count of equivalent paths. Where two fragments meet, a constant is per site, and is to be multiplied by both coverages. The adsorbate's atoms vibrate harmonically on a rigid slab, with imaginary modes and those under 50 cm⁻¹ raised to that, which understates the entropy of what is loosely bound. They leave out the layer's own vibrations and the entropy of its arrangements. The products apart have no energy here, so no rise to them is counted.", "°C": [200, 300, 400], "forward": {"rev-vdW-DF2_zero_point_change_to_the_top_eV": -0.17, "rev-vdW-DF2_prefactor_over_the_top_at_300_°C_per_s": "1.2e+12", "log10_rate_constant_per_s": {"rev-vdW-DF2": [7.0, 7.9, 8.6], "r²SCAN+rVV10": [6.8, 7.8, 8.5], "optB88-vdW": [6.4, 7.5, 8.2], "RPBE": [2.3, 4.0, 5.3], "range": [4.7, 3.9, 3.3], "range_without_RPBE": [0.6, 0.4, 0.4]}}, "from_the_gas": {"about": "Of an ideal gas that is trapped at every collision, and then either leaves or takes this step, on 15 sites a nm². It assumes a free way to where the path begins, which may be a ready hole in the layer, so the real chance may be orders of magnitude lower.", "collisions_per_site_and_s_at_10_Pa": [5100.0, 4600.0, 4300.0], "log10_chance_per_collision_if_the_way_in_is_free": {"rev-vdW-DF2": [-4.0, -3.9, -3.8], "r²SCAN+rVV10": [-2.5, -2.7, -2.8], "optB88-vdW": [-2.6, -2.8, -2.9], "RPBE": [-18.5, -15.9, -14.0], "range": [16.0, 13.2, 11.2], "range_without_RPBE": [1.5, 1.2, 1.0]}}}, "in_rev-vdW-DF2": {"apart": {"Mo(C6H6)2*": "it lies clear of the slab"}, "along_the_path": {"before": {"eV_against_the_top_on_the_structures_mesh": -0.65, "parting_C4–H5_Å": 1.09, "bonded": "it lies clear of the slab"}, "top": {"eV_against_the_top_on_the_structures_mesh": 0.0, "parting_C4–H5_Å": 1.5, "bonded": "C to 1 Mo; H to 1 Mo"}, "after": {"eV_against_the_top_on_the_structures_mesh": -0.32, "parting_C4–H5_Å": 2.3, "bonded": "C to 1 Mo; H to 2 Mo"}}, "at_the_top": {"bonds_to_the_slab_Å": {"C4–Mo(s)": [2.28], "H5–Mo(s)": [1.82]}, "own_bonds_Å": {"Mo1–C2": 2.29, "Mo1–C4": 2.39, "C2–C4": 1.44, "Mo1–C6": 2.28, "C4–C6": 1.44, "Mo1–C8": 2.27, "C6–C8": 1.42, "Mo1–C10": 2.28, "C8–C10": 1.42, "Mo1–C12": 2.27, "C2–C12": 1.42, "C10–C12": 1.42, "Mo1–C14": 2.27, "Mo1–C16": 2.25, "C14–C16": 1.43, "Mo1–C18": 2.27, "C16–C18": 1.43, "Mo1–C20": 2.29, "C18–C20": 1.42, "Mo1–C22": 2.3, "C20–C22": 1.42, "Mo1–C24": 2.29, "C14–C24": 1.42, "C22–C24": 1.42}, "bader_charge_e": -0.4, "bader_charges_e": {"Mo1": 1.0, "C2": -0.13, "C4": -0.26, "C6": -0.13, "C8": -0.12, "C10": -0.11, "C12": -0.12, "C14": -0.11, "C16": -0.12, "C18": -0.11, "C20": -0.11, "C22": -0.13, "C24": -0.12}, "work_function_eV": {"the_layer_alone": 2.89, "with_it": 2.92}, "wavenumbers_cm-1": "881i 29 38 57 60 72 114 121 174 203 277 339 342 350 368 373 414 418 443 468 584 587 599 616 619 627 764 766 805 812 814 832 836 862 885 887 892 945 953 961 977 981 986 991 995 1032 1106 1107 1118 1120 1134 1242 1304 1329 1369 1385 1388 1408 1412 1434 1437 1464 1476 1480 3001 3044 3047 3047 3049 3053 3058 3063 3070 3073 3075", "to_the_nearest_spectators_Å": ["H7–H(l) 1.76", "H5–N(l) 2.24", "H21–H(l) 2.34"], "structure_Å": "Mo1 0.00 0.00 4.42; C2 0.71 1.75 3.12; H3 0.14 2.42 2.47; C4 1.37 0.61 2.56; H5 0.58 -0.30 1.67; C6 2.08 -0.22 3.50; H7 2.57 -1.14 3.18; C8 2.22 0.14 4.87; H9 2.80 -0.50 5.54; C10 1.60 1.31 5.37; H11 1.69 1.58 6.43; C12 0.84 2.11 4.49; H13 0.34 3.02 4.86; C14 -0.59 -1.68 5.82; H15 0.06 -2.25 6.48; C16 -1.19 -0.46 6.27; H17 -0.99 -0.11 7.29; C18 -2.03 0.29 5.40; H19 -2.48 1.22 5.75; C20 -2.26 -0.17 4.08; H21 -2.89 0.42 3.40; C22 -1.66 -1.37 3.62; H23 -1.84 -1.71 2.60; C24 -0.83 -2.13 4.49; H25 -0.37 -3.06 4.14; Mo(s) 1.49 0.45 0.29; H(l) 2.64 -1.76 1.54; N(l) -0.51 1.14 0.35; H(l) -3.11 0.37 1.08"}}, "notes": ["Mo(C6H6)2* is bound differently on the clean face (Mo to 6 Mo; C to 2 Mo (×4); C to 1 Mo (×5)), so the two faces' values are of unlike states.", "The two faces' tops are bound in unlike ways, so their difference includes a change of path.", "In RPBE the reactant lies above the free molecule at this structure, so barriers and rates from that state mean little there."], "doubts": ["Some of these results are doubtful; see the notes after them."], "notes_on_the_results": {"doubts": ["In rev-vdW-DF2 1 of 6 starts of Mo(C6H6)2* didn't stay as they were. The lowest of those became Mo(C6H6)* + C6H6*, 3.71 eV above the given state, which may be short-lived.", "On PET-MAD 8 of 56 starts of Mo(C6H6)2* broke up, so it may split where it reaches the slab, as most of those starts put it in a ready hole in the layer. Its state is only the lowest that stayed whole.", "Mo(C6H6)2* on the clean face has a ring that lies on the slab, and holds its Mo by only one carbon, so it's well on the way to splitting."]}, "run_times": ["a search for a fragment's layers with the learned potential PET-MAD (171 atoms): 4,834 s on 16 vCPUs (Intel Xeon).", "anneals by molecular dynamics, and relaxations with a learned potential, and not DFT (135 atoms): 93 s on one shared H100.", "relaxations with a learned potential, and not DFT (135 atoms): 2 s on one shared H100.", "rev-vdW-DF2 relaxation of a slab in our DFT code, 4 runs (135 atoms): 174 to 371 s each on 16 vCPUs (AMD EPYC, Intel Xeon).", "rev-vdW-DF2 single point on a slab in our DFT code, with a search for lower electronic states, 4 runs (135 to 160 atoms): 61 to 2,363 s each on 16 vCPUs (AMD EPYC, Intel Xeon).", "a search for a fragment's poses with the learned potential PET-MAD (124 atoms): 1,890 s on 16 vCPUs (AMD EPYC).", "a search for a step's saddles with the learned potential PET-MAD, 3 runs (124 to 160 atoms): 257 to 4,190 s each on 16 vCPUs (AMD EPYC, Intel Xeon).", "a search for a fragment's poses among spectators with the learned potential PET-MAD (160 atoms): 2,200 s on 16 vCPUs (Intel Xeon).", "rev-vdW-DF2 search for a saddle and its ends in our DFT code, with the learned potential PET-MAD choosing the steps (160 atoms): 34,508 s on 16 vCPUs (Intel Xeon).", "r²SCAN+rVV10 single point on a slab in our DFT code, with a search for lower electronic states, 2 runs (135 to 160 atoms): 407 to 761 s each on 16 vCPUs (Intel Xeon).", "optB88-vdW single point on a slab in our DFT code, with a search for lower electronic states, 2 runs (135 to 160 atoms): 78 to 140 s each on 16 vCPUs (AMD EPYC, Intel Xeon).", "RPBE single point on a slab in our DFT code, with a search for lower electronic states, 2 runs (135 to 160 atoms): 78 to 124 s each on 16 vCPUs (Intel Xeon).", "rev-vdW-DF2 force constants of an adsorbate by finite differences in our DFT code, 5 runs (160 atoms): 2,022 to 4,751 s each on 16 vCPUs (Intel Xeon)."]}